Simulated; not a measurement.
{"formula": "Sr2CuP2", "space_group": "C2/m", "property": "relaxed structure and formation energy", "method": {"name": "r²SCAN", "program": "dft", "known_error": "On compounds other than oxides and halides in our tests, it missed measured formation enthalpies by 0.06 eV per atom and volumes by 1.6% on average. Its competing phases and elements may have used any of our builds. Put on one zero, their energies agreed within 0.13 meV per atom in nine of ten, but about one magnetic run in fifty ended in another state."}, "notes": ["A learned potential took the relaxation's first steps, and DFT finished it. No distortion of lower symmetry was looked for, except any that an order of spins or orbitals brings, so the crystal may be unstable against one.", "The hull is built from a list of measured and predicted phases of these elements, in the same method. Most of those were relaxed by a learned potential and then loosely by DFT, which in a few left the potential's cell as it was.", "In our tests the cohesive energies of 22 transition metals missed by 0.4 eV per atom on average, and a compound carries its elements' errors in proportion.", "A label such as Sr1 counts that element's sites, in the structure's order.", "The formation energy is relative to fcc Sr (ferromagnetic in r²SCAN, unlike the real metal; the moments lower that metal by about 8 meV per Sr atom), fcc Cu and black P (measured enthalpies usually start from red P or else from white P, which lies higher).", "Our list of phases has no other structure of this formula, so none was compared."], "caution": "Some of these results are doubtful; see the notes after them.", "values": {"formation_energy_eV_per_atom": -1.016, "energy_above_hull_meV_per_atom": 59, "cohesive_energy_eV_per_atom": 3.87, "band_gap_eV": 0.0, "states_at_fermi_level_per_eV_per_atom": 0.03, "unenhanced_sommerfeld_coefficient_mJ_per_K2_per_mol_of_atoms": 0.06, "density_g_per_cm3": 4.35, "volume_Å3_per_atom": 22.97, "magnetic_order": "none", "dimensions_of_bonding": 3, "is_polar": false, "nearest_neighbours_Å": {"P–P": 2.29, "Cu–P": 2.32, "Sr–P": 3.06}, "neighbours": {"Sr1": "6 P at 3.12 to 3.28 Å, 1 Sr at 3.21 Å and 2 Cu at 3.27 Å [distorted SrP₆ trigonal prism]", "Sr2": "7 P at 3.06 to 3.27 Å and 4 Cu (1 at 3.14, 1 at 3.20 and 2 at 3.21 Å)", "Cu": "3 P (1 at 2.32 and 2 at 2.34 Å) [CuP₃ trigonal plane]", "P1": "1 P at 2.29 Å, 2 Cu at 2.34 Å and 6 Sr at 3.15 to 3.27 Å", "P2": "1 Cu at 2.32 Å and 7 Sr at 3.06 to 3.28 Å"}, "lowest_mixture_of_other_formulas": [{"formula": "SrCuP", "space_group": "P6_3/mmc", "share_of_atoms": 0.6, "formation_energy_eV_per_atom": -0.958, "structure_is_from": "the Materials Project"}, {"formula": "SrP", "space_group": "P-62m", "share_of_atoms": 0.4, "formation_energy_eV_per_atom": -1.251, "structure_is_from": "the Materials Project"}], "energy_above_that_mixture_meV_per_atom": 59}, "structure": {"cell": {"a": 11.129, "b": 4.132, "c": 10.567, "beta": 109.03}, "sites": [["Sr", "4i", 0.089, 0, 0.4072], ["Sr", "4i", 0.3005, 0, 0.855], ["Cu", "4i", 0.4273, 0, 0.1739], ["P", "4i", 0.0403, 0, 0.913], ["P", "4i", 0.3478, 0, 0.351]], "relaxed_in": "r²SCAN", "before_relaxation": {"source": "a calculated one from the Alexandria database", "space_group": "C2/m", "cell": {"a": 11.193, "b": 4.149, "c": 10.603, "beta": 109.18}, "sites": [["Sr", "4i", 0.0901, 0, 0.4073], ["Sr", "4i", 0.2997, 0, 0.8548], ["Cu", "4i", 0.4276, 0, 0.1747], ["P", "4i", 0.0397, 0, 0.9131], ["P", "4i", 0.3481, 0, 0.3521]]}}, "notes_on_the_results": {"notes": ["The states at the Fermi level are averaged over about 0.1 eV. Its bands overlap so little that this average may be what gives it most of them, so they and the Sommerfeld coefficient are only rough.", "Through its 6 P, Sr1 shares faces with 2 Sr, edges with 9 Sr and 2 Cu, and corners with 10 Sr (Sr–P–Sr 136 to 159°) and 3 Cu. Through its 7 P, Sr2 shares faces with 4 Sr, edges with 7 Sr and 4 Cu, and corners with 10 Sr and 4 Cu. Through its 3 P, Cu shares edges with 6 Sr, and corners with 7 Sr and 2 Cu (Cu–P–Cu 124°).", "No moments survive from a start with parallel spins.", "Any gap is under 0.05 eV, as the valence and conduction bands touch or nearly do. They are at most 0.02 eV apart.", "Its bands, in r²SCAN, touch or overlap only slightly, and that functional can close a real gap."]}, "run_times": {"relaxation_and_ground_state": ["The learned potential PET-MAD, first guess at the structure, which DFT may not use (10 atoms): 10 s on 4 vCPUs (Intel Xeon).", "r²SCAN single point, 2 runs (10 atoms): 15 s (48 k-points, spin-polarised) and 15 s (180 k-points, light settings) on 4 vCPUs (AMD EPYC).", "r²SCAN single point, 2 runs (10 atoms): 8 s (180 k-points, spin-polarised, light settings) and 10 s (400 k-points) on 16 vCPUs (AMD EPYC).", "r²SCAN relaxation (10 atoms, 180 k-points, 6 steps): 14 s on 16 vCPUs (AMD EPYC).", "r²SCAN single point with band energies, 2 runs (10 atoms, 200 k-points): 8 s (bands at 25 k-points) and 15 s (bands at 264 k-points) on 16 vCPUs (AMD EPYC).", "r²SCAN single point with band energies (10 atoms, 200 k-points, bands at 15 k-points): 22 s on 4 vCPUs (AMD EPYC).", "Together these used 19 vCPU-minutes."]}}